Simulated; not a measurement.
{"formula": "CaZrGeO5", "space_group": "P-1", "property": "vacancy", "of": {"defect": "O vacancy", "site": ["O", "2i", 0.2829, 0.3748, 0.6045], "charge": 0}, "method": {"name": "r²SCAN supercell, relaxed in a fixed cell", "program": "dft", "known_error": "In 25 pure metals the vacancy's energy was 0.3 eV from the measured one on average and up to 1.1 eV off, and O's in twelve oxides 0.8 eV and up to 1.9; no alloy or metallic compound was checked, and of magnetic compounds only two oxides, whose O vacancies were 0.3 and 0.9 eV too high."}, "notes": ["It is in a supercell of 80 atoms that repeats every 10.5 Å.", "In the compound the chemical potential of O is at most its element's, and wherever it is lower, the vacancy costs less by as much.", "Only the neutral defect was calculated, though in a crystal with a gap a charged one may cost less.", "An element's sites are numbered in the order in which the structure lists them.", "The remaining notes are on the crystal's structure and ground state.", "The gap in r²SCAN is typically 20 to 30% too narrow, by our tests."], "values": {"formation_energy_with_its_atom_put_in_its_element_eV": 4.1, "the_same_with_no_atom_moved_eV": 5.03, "element_as": "O₂ molecules", "change_of_net_moment_muB": 0.0}, "structure": {"cell": {"a": 5.579, "b": 5.79, "c": 7.469, "alpha": 104.42, "beta": 101.78, "gamma": 107.29}, "sites": [["Ca", "2i", 0.3462, 0.6811, 0.2052], ["Zr", "1a", 0, 0, 0], ["Zr", "1b", 0, 0, 0.5], ["Ge", "2i", 0.3148, 0.6747, 0.7508], ["O", "2i", 0.0734, 0.6627, 0.8728], ["O", "2i", 0.1028, 0.9303, 0.2509], ["O", "2i", 0.2829, 0.3748, 0.6045], ["O", "2i", 0.3112, 0.891, 0.6251], ["O", "2i", 0.3975, 0.2459, 0.0567]], "relaxed_in": "r²SCAN", "starting_structure": "a calculated one from the Materials Project"}, "ground_state": {"method": "r²SCAN", "program": "dft", "energy_above_hull_meV_per_atom": 10, "magnetic_order": "none"}, "notes_on_the_results": {"notes": ["Of the sites that DFT relaxed, the cheapest is O3.", "Relaxing moves the nearest atom, Ge, by 0.32 Å inwards.", "The crystal's gap in r²SCAN is 4.53 eV, and the vacancy leaves 2.0 electrons in it, about 1.0 eV above the valence band.", "A learned potential (PET-OMat) gave DFT its first guesses, and found no other low minimum by pushing the atoms around this vacancy. From the undistorted crystal, DFT reached the same energy. Also relaxed: O4, 0.02 eV higher (its largest move is Ge's 0.28 Å and its highest filled level lies about 1.0 eV above the valence band); O5, 0.30 eV higher (its largest move is Ge's 0.39 Å and its highest filled level lies about 1.1 eV above the valence band); O1, 0.38 eV higher (its largest move is Ca's 0.48 Å, its shortest new contact is Ca–O at 2.58 Å and its highest filled level lies about 1.1 eV above the valence band). A further site was relaxed only with that potential, which puts O2 higher, though it can misrank them."]}, "run_times": {"this_property": ["The learned potential PET-OMat, relaxations of a supercell with a vacancy (79 atoms, 5 defect positions): 2.1 min on 16 vCPUs (AMD EPYC).", "r²SCAN relaxation in a fixed cell, 7 runs (79 atoms, 8 k-points): from 96 s (6 steps) to 12 min (7 steps) on 4 vCPUs, summing to 28 min.", "r²SCAN relaxation in a fixed cell (80 atoms, 8 k-points, 5 steps): 41 s on 16 vCPUs (AMD EPYC).", "r²SCAN single point (79 atoms, 8 k-points, spin-polarised): 5 s on one H100 GPU.", "r²SCAN single point, 20 runs: from 13 s (16 atoms, 40 k-points) to 4.9 min (79 atoms, 3×3×3 k-mesh) on 4 vCPUs, summing to 41 min.", "r²SCAN single point (79 atoms, 8 k-points, spin-polarised): 40 s on 16 vCPUs (AMD EPYC).", "Together these used 5.5 vCPU-hours and 5 s of an H100.", "Its runs, timed or not, include those on the perfect crystal, but not any shared ones behind its element's energy."]}}